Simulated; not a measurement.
{"property": "XPS core-level shifts at a defect", "host": "rhombohedral LaAlO₃", "formula": "LaAlO3", "space_group": "R-3c", "defect": "a vacancy of O next to an interstitial H", "symbol": "v_O–H_i(+1)", "charge": 1, "series": ["Core-level shifts of the host's atoms around an interstitial guest next to a vacancy of O in rhombohedral LaAlO₃"], "method": "Every value is calculated by DFT, and not measured, in the plane-wave PAW program VASP 6.6.1. The cell has 160 sites, on a lattice from r²SCAN in our DFT code, with one mean-value k-point, a cutoff of 410 eV and the PAW files Al_GW, H, La and O. The start is the lowest state of this charge in an earlier search of many sites, shapes and spins, in r²SCAN and HSE06. Its relaxation is in the meta-GGA r²SCAN, as a closed shell. That state's bonds, charges and core levels are used to choose at most three atoms, within 5.5 Å of the defect. On that structure, r²SCAN, the screened hybrid HSE06 and the GGA PBEsol give each one's binding energy as the difference of two total energies (ΔSCF), without and with a whole core hole. Its electron leaves the cell, the valence electrons relax, and the atoms and the other core electrons are held. The hole has no spin, and there is no spin–orbit coupling. Such an energy holds a constant of the PAW file, so only its shift is given, from a reference in the same supercell. Our own code aligns each cell with the perfect one by its far atoms' core levels, and takes out the potential of a charged defect's images, as Kumagai and Oba's point charges (Phys. Rev. B 89, 195205) in the crystal's calculated static permittivity. Bader charges are from critic2, with the smooth valence density summed in the whole density's basins, so they can differ from all-electron ones. The warm-ups start from neutral atoms' density, which in a charged cell draws a harmless warning from VASP's mixer (BRMIX).", "definitions": "A positive shift is to a higher binding energy. It's that between two peaks of one sample, with one Fermi level, in the limit of few defects. A defect that moves the Fermi level also moves all the peaks together, which isn't counted. A charged defect's own potential is counted, with no screening by free carriers or by a nearby defect of the other sign. The initial-state part is from the Kohn–Sham core level in the ground state, and the screening part is the rest, which is negative where the electrons screen the hole better than at the reference. The final state is the one that an SCF with a closed shell reached, and there are no satellites, widths or intensities. Few atoms lie beside a dilute defect, so a shift doesn't show that its peak could be seen. A small v is a vacancy.", "lab_check": "This method missed its lab check, whose mark was a mean miss of 25%. On 36 shifts of a host's atom with one or two known bonds changed, r²SCAN's mean miss was 0.63 eV, or 56% of the measured shifts' mean size (59% in HSE06 and 52% in PBEsol). Of the 34 that were measured at 0.3 eV or more, it gave 33 the right sign and 1 almost no shift, but it gave the smaller shift of Si–H in silicon the wrong sign. All are lines of O, C, Si, Ge or As, so no metal's line was checked, and none was measured at a lone defect in a bulk crystal. They are of the same bond at a surface, at an interface or in a film, where its strain, screening and charge differ. Our shift was too large in 13 of the 14 where our defect was charged (mostly O–H), and too small in 15 of the 22 where it was neutral. On 6 shifts between two forms of a guest, mostly in heavily doped or implanted samples, r²SCAN's mean miss was 2.55 eV (89%), with every sign right. Most of that miss is from two shifts in SiO₂ between forms of opposite charge, which it made about 2.5 times too large.", "known_error": "In our tests in r²SCAN, a cell about twice as large moved 35 shifts at 16 charged defects by a mean 0.02 eV (1.5% of their mean size) and at most 0.08, and 12 shifts at 6 neutral ones by a mean 0.04 eV (6%) and at most 0.15, at a deep defect in silicon. A cutoff of 600 eV with harder PAW files for the light elements moved 20 shifts by a mean 0.01 eV (0.7%). Like atoms' core levels in the perfect cells differ by up to 0.04 eV, and mostly by under 0.01, so a shift of under 0.1 eV means little. Searching 61 defects again, with three times the random moves, found a lower state at 7 of their 183 stable charges (4%).", "notes": ["The H fills the vacancy, so this is simply H on that site.", "H has no core level.", "In our tests on a few gas molecules, the frozen core of this PAW file for Al put two Al 2p shifts a mean 0.15 eV (12%) off all-electron ΔSCF's in PySCF."], "lines": [{"line": "Al 2p", "atom": "Al3", "which": "the Al whose bonds the defect changes most, or one of several such, which is on or near a site of its own, 2.0 Å from the nearest part of the defect", "neighbours_in_r²SCAN": "5 O at 1.83 to 1.88 Å", "Bader_charge_in_r²SCAN_e": 2.49, "against": "the line of Al in the perfect crystal", "shift_eV": {"r²SCAN": 0.16, "HSE06": 0.19, "PBEsol": 0.16}, "agreement_between_methods": "The three methods agree on the sign. They span 0.03 eV, or 18% of their mean size.", "parts_in_r²SCAN_eV": {"initial_state": 0.25, "screening": -0.09}, "alignment_and_images_included_in_r²SCAN_eV": 0.09, "reference_sites_in_r²SCAN": [{"neighbours": "6 O at 1.90 Å", "Bader_charge_e": 2.52}]}, {"line": "O 1s", "atom": "O6", "which": "of the O at and around the defect, the one with the largest initial-state shift, which is on or near a site of its own, 2.6 Å from the nearest part of the defect", "neighbours_in_r²SCAN": "2 Al at 1.88 to 1.93 Å and 4 La at 2.59 to 2.81 Å", "Bader_charge_in_r²SCAN_e": -1.56, "against": "the line of O in the perfect crystal", "shift_eV": {"r²SCAN": 0.22, "HSE06": 0.22, "PBEsol": 0.21}, "agreement_between_methods": "The three methods agree on the sign. They span 0.01 eV, or 5% of their mean size.", "parts_in_r²SCAN_eV": {"initial_state": 0.28, "screening": -0.06}, "alignment_and_images_included_in_r²SCAN_eV": 0.09, "reference_sites_in_r²SCAN": [{"neighbours": "2 Al at 1.90 Å and 4 La at 2.52 to 2.85 Å", "Bader_charge_e": -1.55}]}], "structure_in_r²SCAN": {"shape": "One H lies on a 6-fold site of O, with 2 Al at 2.00 Å.", "largest_force_eV_per_Å": 0.03, "triplet_above_the_closed_shell_at_this_structure_and_k_point_eV": 4.6, "nearest_and_most_shifted_atoms": {"columns": "atom, x, y and z (Å from the defect's middle), Bader charge (e), and initial-state shift (eV; Al 2p, La 3d and O 1s) from its own site in the perfect crystal, or for one of the defect's own atoms from its reference", "rows": ["H1 -0.004 -0.004 0.002 -0.75 –", "Al2 1.497 -0.657 1.143 +2.49 +0.24", "Al3 -1.317 0.968 -1.146 +2.49 +0.25", "La4 -1.277 -2.212 -0.001 +2.14 +0.22", "O5 0.144 -1.497 2.140 -1.56 +0.28", "O6 -1.364 -0.627 -2.140 -1.56 +0.28", "O7 0.190 1.528 -2.119 -1.56 +0.26", "O8 1.232 0.926 2.118 -1.56 +0.26", "O9 2.620 0.277 -0.037 -1.56 +0.25", "O10 1.532 -2.141 -0.008 -1.56 +0.27", "O11 -2.622 0.258 0.003 -1.56 +0.27", "O12 -1.072 2.408 0.032 -1.56 +0.25", "La13 -1.283 0.930 2.218 +2.14 +0.09", "La14 1.448 -0.647 -2.221 +2.14 +0.09", "La15 1.445 2.502 -0.001 +2.15 +0.04", "O16 -2.526 -1.263 2.191 -1.55 +0.09", "O17 2.870 -1.260 2.191 -1.57 +0.26", "O18 -2.521 1.853 -2.199 -1.57 +0.26"]}, "primitive_cell_Å": ["-2.6844 1.5498 4.3704", "-2.6844 -1.5498 -4.3704", "0.0000 -3.0997 4.3704"], "supercell_matrix": [[-1, 1, -1], [-1, 1, 3], [3, 1, -1]], "nearest_image_Å": 13.1}, "run_times": ["r²SCAN relaxation in VASP, with core levels and a triplet's single point (160 atoms): 1,487 s on 16 vCPUs (Intel Xeon).", "r²SCAN relaxation of the perfect cell in VASP, with core levels (160 atoms): 335 s on 16 vCPUs (Intel Xeon).", "r²SCAN single point in VASP, and its Bader charges in critic2, 2 runs (160 atoms): 338 to 525 s each on 16 vCPUs (AMD EPYC, Intel Xeon).", "r²SCAN single points without a core hole and with each, in VASP, from a semilocal warm-up, 3 runs (160 atoms): 584 to 1,668 s each on 16 vCPUs (AMD EPYC, Intel Xeon).", "HSE06 single point without a core hole, in VASP, from a semilocal warm-up, 2 runs (160 atoms): 1,939 to 1,953 s each on 16 vCPUs (AMD EPYC).", "HSE06 single point with a core hole, in VASP, from a semilocal warm-up, 4 runs (160 atoms): 1,308 to 2,853 s each on 16 vCPUs (AMD EPYC, Intel Xeon).", "PBEsol single points without a core hole and with each, in VASP, from a semilocal warm-up, 3 runs (160 atoms): 439 to 506 s each on 16 vCPUs (AMD EPYC, Intel Xeon).", "PBEsol single point without a core hole, in VASP, from a semilocal warm-up (160 atoms): 353 s on 16 vCPUs (AMD EPYC)."]}